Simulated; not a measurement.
{"formula": "Ce3Tl5", "space_group": "Cmcm", "property": "surface energy and work function", "of": {"face": "(0 0 1)", "terminations": ["Tl, with 2 Ce at 0.49 Å beneath it as cut", "CeTl3, with Tl at 2.17 Å beneath it as cut"]}, "method": {"name": "r²SCAN on a slab", "program": "dft"}, "notes": ["The cut breaks 18.2 Ce–Tl (3.22 to 3.60 Å) and 6.8 Tl–Tl (3.13 to 3.31 Å) bonds per nm², for the two new faces together.", "The slab's two sides differ, so its energy and stress are their means, and any pair of numbers is in the order of the terminations.", "The values leave out spin–orbit coupling.", "The remaining notes are on the crystal's structure and ground state.", "r²SCAN leaves the 4f electron of trivalent Ce at the Fermi level, which can make an insulator a metal. A partly filled 4f shell has several states in r²SCAN, and a calculation can end in one that is up to 0.1 eV per atom above the lowest.", "r²SCAN can give a metal moments that are too large, or that the real one lacks, and can choose the wrong order."], "caution": "Some of these results are doubtful; see the notes after them.", "values": {"mean_surface_energy_J_per_m2": null, "work_function_eV": null}, "structure": {"cell": {"a": 10.436, "b": 8.433, "c": 10.64}, "sites": [["Ce", "4c", 0, 0.1224, 0.25], ["Ce", "8e", 0.2957, 0, 0], ["Tl", "4c", 0, 0.5055, 0.25], ["Tl", "8f", 0, 0.1973, 0.5464], ["Tl", "8g", 0.2159, 0.7864, 0.25]], "relaxed_in": "r²SCAN", "starting_structure": "a calculated one from the Open Quantum Materials Database", "slab": {"atoms": 16, "thickness_A": 10.6, "surface_cell": {"a": 6.71, "b": 6.71, "gamma": 102.1}}}, "ground_state": {"method": "r²SCAN", "program": "dft", "energy_above_hull_meV_per_atom": 0, "magnetic_order": "antiferromagnetic", "kind_of_order_is_decided_in_this_method": false}, "notes_on_the_results": {"notes": ["Those differ slightly, which adds to the error of any difference between the runs, and can by itself fail a check.", "The slab, or the cell that it's set against, may not have kept the crystal's state of spins and orbitals. So its figures are unreliable, and none is given as a value.", "The slab is bare and stoichiometric. A learned potential (PET-OMat) chose its cut, and r²SCAN relaxed it from the crystal's own positions, with its middle held.", "The remaining notes are on the crystal's structure and ground state.", "The magnetic order is undecided, since the lowest states are too close to rank with confidence."], "on_the_method": {"known_error": "None applies, since it gives no value."}}, "run_times": {"this_property": ["The learned potential PET-OMat, first guess at the structure, which DFT may not use (16 atoms): 8 s on 4 vCPUs (AMD EPYC).", "The learned potential PET-OMat, screening and relaxations of candidate slabs, 3 runs (at most 96 atoms): from 2.0 min (1 face) to 15 min (13 faces) on 16 vCPUs (AMD EPYC), summing to 20 min.", "r²SCAN relaxation in a fixed cell, 6 runs (spin-polarised, cell with vacuum): from 4.5 min (16 atoms, 36 k-points, 7 steps) to 15 min (16 atoms, 36 k-points, 11 steps) on 16 vCPUs, summing to 65 min.", "r²SCAN single point, 8 runs (spin-polarised): from 6.0 min (16 atoms, 81 k-points, cell with vacuum) to 19 min (16 atoms, 540 k-points) on 16 vCPUs, summing to 97 min.", "r²SCAN single point, with its SCF unconverged (16 atoms, 567 k-points, spin-polarised): 26 min on 16 vCPUs (AMD EPYC).", "r²SCAN single point (16 atoms, 567 k-points, spin-polarised): 42 min on 32 vCPUs (AMD EPYC).", "Together these used 78 vCPU-hours.", "These runs were for 6 cuts of its faces together."]}}